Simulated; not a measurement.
{"formula": "Zr3N4", "space_group": "R-3m", "property": "band gap under pressure", "method": {"name": "r²SCAN, from cells of slightly less and more volume with the shape and atoms relaxed, at 0 K", "program": "dft", "known_error": "In our tests of r²SCAN on nine mostly stiff crystals without moments, the gap's dE/d ln V was on average 1.0 eV from the measured one and its dE/dP 7 meV per GPa, though a soft crystal's error per GPa can be many times that."}, "notes": ["The remaining notes are on the crystal's structure and ground state.", "The gap in r²SCAN is typically 20 to 30% too narrow, by our tests."], "caution": "The crystal's structure or ground state is in some doubt; see the notes after the results.", "structure": {"cell": {"a": 3.432, "c": 25.365}, "sites": [["Zr", "3a", 0, 0, 0], ["Zr", "6c", 0, 0, 0.222], ["N", "6c", 0, 0, 0.1321], ["N", "6c", 0, 0, 0.3782]], "relaxed_in": "r²SCAN", "starting_structure": "a calculated one from the Materials Project"}, "values": {"gap_slope_with_pressure_meV_per_GPa": -6.8, "gap_slope_with_log_volume_eV": 1.41, "least_direct_gap_slope_with_log_volume_eV": 2.55, "hydrostatic_bulk_modulus_GPa": 208}, "measured": ["Measured on Zr3N4 (I-43d): bulk modulus 213 GPa (equation of state).", "Measured on Zr3N4 (I-43d): bulk modulus 217 GPa (give or take 20, corrected for porosity, by picosecond laser ultrasonics, on a porous, oxygen-bearing polycrystal).", "Measured on Zr3N4 (cubic (c-Zr3N4), I-43d): bulk modulus 219 GPa."], "ground_state": {"method": "r²SCAN", "program": "dft", "energy_above_hull_meV_per_atom": 51, "band_gap_eV": 1.38, "magnetic_order": "none"}, "notes_on_the_results": {"notes": ["With 2% less and more volume (steps of 0.02 in ln V), and the shape and atoms relaxed, the pressure changes by +4.34 and −3.99 GPa, which is a bulk modulus of 208 GPa. Each 1% of volume changes a by 0.24% and c by 0.52%.", "The r²SCAN gap changes by −25 meV when squeezed and by +31 meV when stretched, so dE/d ln V is 1.41 eV and dE/dP is −6.8 meV per GPa.", "The least direct gap changes by −51 meV when squeezed and by +51 meV when stretched, so its dE/d ln V is 2.55 eV and its dE/dP is −12.3 meV per GPa.", "The remaining notes are on the crystal's structure and ground state.", "The crystal lies 51 meV per atom above another structure of this formula, one from the Materials Project in space group Pnma."]}, "run_times": {"this_property": ["r²SCAN relaxation in a fixed cell, 5 runs (7 atoms, 578 k-points): from 9 s (1 step) to 17 s (4 steps) on 4 vCPUs (AMD EPYC), summing to 66 s.", "r²SCAN single point with band energies, 3 runs (7 atoms, bands at 58 k-points): from 6 s (121 k-points) to 7 s (98 k-points) on 4 vCPUs (AMD EPYC), summing to 20 s.", "Together these used 5.7 vCPU-minutes."]}}